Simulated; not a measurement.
{"formula": "C15H13ClNO2PSe", "space_group": "P-1", "property": "refractive index and optical absorption", "method": {"name": "r²SCAN+rVV10 by independent particles, moved to HSE06's gap, without excitons, local fields, phonons or spin–orbit coupling", "program": "dft", "known_error": "In our tests on three crystals of molecules or rare-gas atoms the refractive index was 6 to 9% too high, partly because their relaxed cells are denser than the measured ones."}, "notes": ["Local fields, which are strong in a molecule or a molecular ion, would lower the index most along its bonds, and can halve the birefringence, though they hardly changed a carbonate's.", "The onsets rest on HSE06's gap, which is too narrow in such crystals, and leave out excitons, which lower a real edge and so take back much of that error, or reverse it. In our two tests, that gap lay 0.3 and 0.4 eV above the measured edge of absorption.", "The remaining notes are on the crystal's structure and ground state.", "In a crystal of molecules, the gap in r²SCAN+rVV10 was typically 35 to 45% narrower than by G₀W₀ in our tests."], "values": {"refractive_index_at_long_wavelengths": 1.82, "electronic_permittivity": 3.31, "refractive_index_at_589_nm": 1.87, "refractive_index_at_589_nm_by_polarisation": {"at 48° from b": 1.81, "at 26° from a": 1.86, "at 36° from c": 1.95}, "birefringence_at_long_wavelengths": 0.133, "birefringence_at_589_nm": 0.149, "abbe_number": 20, "onset_of_direct_absorption_at_1_per_μm_eV": 3.83, "onset_above_band_gap_eV": 0.0, "onset_of_direct_absorption_at_10_per_μm_eV": 4.16, "direct_absorption_at_589_nm_per_μm": 0, "efficiency_of_an_ideal_solar_cell_0.5_μm_thick_by_direct_absorption_percent": 0.2}, "structure": {"cell": {"a": 8.323, "b": 9.845, "c": 9.722, "alpha": 80.27, "beta": 75.79, "gamma": 76.7}, "sites": [["C", "2i", 0.0365, 0.0182, 0.2734], ["C", "2i", 0.017, 0.1449, 0.8609], ["C", "2i", 0.0889, 0.9354, 0.1617], ["C", "2i", 0.0983, 0.4805, 0.7315], ["C", "2i", 0.121, 0.9809, 0.6351], ["C", "2i", 0.1763, 0.1426, 0.7694], ["C", "2i", 0.1908, 0.5808, 0.6218], ["C", "2i", 0.2145, 0.4758, 0.9384], ["C", "2i", 0.2275, 0.0619, 0.6555], ["C", "2i", 0.3113, 0.3976, 0.0451], ["C", "2i", 0.3438, 0.4707, 0.1437], ["C", "2i", 0.3626, 0.2515, 0.0576], ["C", "2i", 0.4232, 0.3992, 0.2515], ["C", "2i", 0.4415, 0.1783, 0.1659], ["C", "2i", 0.471, 0.253, 0.263], ["H", "2i", 0.0238, 0.7907, 0.052], ["H", "2i", -0.016, 0.5399, 0.7926], ["H", "2i", 0.0624, 0.4061, 0.6793], ["H", "2i", 0.1191, 0.0816, 0.2905], ["H", "2i", 0.1598, 0.9183, 0.5467], ["H", "2i", 0.2123, 0.9339, 0.0914], ["H", "2i", 0.2311, 0.6536, 0.6727], ["H", "2i", 0.2977, 0.5261, 0.5487], ["H", "2i", 0.3038, 0.5842, 0.134], ["H", "2i", 0.35, 0.0633, 0.5842], ["H", "2i", 0.4479, 0.4575, 0.3267], ["H", "2i", 0.476, 0.0647, 0.1737], ["H", "2i", 0.4683, 0.8028, 0.6514], ["P", "2i", 0.3154, 0.2398, 0.8041], ["O", "2i", 0.1446, 0.5992, 0.9423], ["O", "2i", 0.3287, 0.1739, 0.9665], ["N", "2i", 0.2007, 0.4024, 0.8332], ["Se", "2i", 0.4523, 0.7647, 0.3381], ["Cl", "2i", 0.0459, 0.6849, 0.517]], "relaxed_in": "r²SCAN+rVV10", "starting_structure": "a measured one from the Crystallography Open Database"}, "ground_state": {"method": "r²SCAN+rVV10", "program": "dft", "energy_above_hull_meV_per_atom": 228, "magnetic_order": "none"}, "notes_on_the_results": {"notes": ["Every transition is moved up by 0.74 eV, which makes the least direct gap 3.83 eV, as in HSE06. That is also its band gap.", "The transition across r²SCAN+rVV10's least direct gap, at Γ, is weak: its Kane energy 2|p|²/m is 0.41 eV, as a mean over polarisations. The first transition at that point whose mean Kane energy is 1 eV or more lies 1.27 eV higher.", "Some polarisation reaches 1 per μm at 3.83 eV, and at 4.11 eV all of them do, a spread of 0.28 eV. The first polarisation lies at 58° from c and the last at 22° from a, 81° apart.", "Up to 11 eV, the mean ε₂, smoothed by 0.1 eV, has 6 peaks, of which the lowest in energy and the most prominent are 1.9 at 4.5 eV, 3.6 at 5.3 eV, 3.6 at 5.9 eV and 2.8 at 6.8 eV.", "The remaining notes are on the crystal's structure and ground state.", "Its volume ends 6% smaller than in the measured structure from which it began. The calculation leaves out thermal and zero-point expansion."]}, "run_times": {"this_property": ["HSE06 single point with band energies (68 atoms, 8 k-points, bands at 4 k-points): 39 s on 32 vCPUs (Intel Xeon).", "r²SCAN+rVV10 single point with independent-particle optics (68 atoms, 36 k-points, 292 bands, k·p interpolation between the k-points): 91 s on 16 vCPUs (Intel Xeon).", "r²SCAN+rVV10 single point with independent-particle optics (68 atoms, 36 k-points, 1 k-point for the optics, 98 empty bands): 54 s on 16 vCPUs (Intel Xeon).", "Together these used 59 vCPU-minutes."]}}